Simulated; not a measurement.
{"formula": "Ho2Ni3B6", "space_group": "Cmmm", "property": "magnetic ground state among collinear orders", "method": {"name": "r²SCAN", "program": "our DFT code", "known_error": "On metals of V to Ni other than oxides and halides in our tests, it told rightly whether a magnet has a net moment or is an antiferromagnet in 82 of 96, made strong magnets' net moments 14% too large on average, and gave moments to 13 of 22 that have no magnetic order. Its competing phases and elements may have used one too. Put on one zero, their energies agreed within 0.13 meV per atom in nine of ten, but about one magnetic run in fifty ended in another state."}, "notes": ["The moments are spins alone, and a site's is that within a sphere whose radius is about 0.4 of its atom's shortest bond.", "A label such as Ni1 counts that element's sites, in the structure's order.", "The polarisation is averaged over about 0.1 eV.", "Moments that are too large can reverse the polarisation's sign, as they do in iron.", "Ho is calculated as trivalent, with its 4f electrons held in the core, so their moment and levels are left out. Its PAW file is pslibrary's, regenerated with an added f projector that was set by agreement with VASP.", "In our tests r²SCAN made most magnetic metals' net moments too large, a few by over half. A weak moment can be several times too large, and even a large one may not be real."], "caution": "Some of these results are doubtful; see the notes after them.", "values": {"magnetic_order_without_4f_moments": "ferromagnetic", "kind_of_order_is_decided_in_this_method": true, "net_moment_without_4f_moments_μB_per_formula_unit": 0.54, "magnetisation_without_4f_moments_T": 0.055, "site_moments_without_4f_moments_μB": {"Ni1": 0.29, "Ni2": 0.12}, "spin_polarisation_at_fermi_level_percent_without_4f_moments": 17, "list_of_orders": [{"order": "parallel spins", "energy_meV_per_magnetic_atom": 0}, {"order": "spins opposed in all of the Ni1–Ni1 pairs at 5.76 Å", "energy_meV_per_magnetic_atom": 3.4}, {"order": "spins opposed in half of the Ni1–Ni1 pairs at 5.76 Å", "energy_meV_per_magnetic_atom": 3.5}, {"order": "no moments", "energy_meV_per_magnetic_atom": 8.6}]}, "structure": {"cell": {"a": 7.673, "b": 8.605, "c": 3.444}, "sites": [["Ho", "4i", 0, 0.2248, 0], ["Ni", "2c", 0.5, 0, 0.5], ["Ni", "4g", 0.2735, 0, 0], ["B", "4h", 0.113, 0, 0.5], ["B", "8q", 0.2341, 0.3507, 0.5]], "relaxed_in": "r²SCAN", "starting_structure": "a calculated one from the Materials Project"}, "ground_state": {"method": "r²SCAN", "program": "our DFT code", "energy_above_hull_meV_per_atom": 0}, "notes_on_the_results": {"notes": ["By their coarse meshes of k-points, the list's energies can be several meV off.", "DFT often gives a metal weak moments, outside its 4f shells, that the real one lacks, so this one's may not be real.", "This is the lowest state found from eight collinear starts. The list's distances and energies, per magnetic atom, are from rougher runs with fewer k-points, on the structure relaxed from parallel spins. With the full k-points, and relaxed only where that promised a gain, the best other state lies 4.0 meV per magnetic atom higher. The atoms that count as magnetic here are 1/3 of the Ni."]}}